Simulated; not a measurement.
{"formula": "Bi2Se2S", "space_group": "R3m", "property": "large polarons", "method": {"name": "r²SCAN+rVV10, by Fröhlich's model and Feynman's solution of it, from the band masses, the Born charges and the vibrations at Γ, with the response to a field in r²SCAN", "program": "dft", "known_error": "In our tests on six simple semiconductors and halides, the electrons' coupling lay within 20% of the value that follows from measurements in five (listed by Devreese, arXiv:cond-mat/0004497) and was half of it in CuCl (whose measured phonon we took from memory), and holes, edges of d or f bands and compounds of Pb, Bi or Po weren't tested."}, "notes": ["Spin–orbit coupling is left out. Where an edge is made of the levels of Bi or Se, other than s levels, it can change that carrier's mass severalfold, and the other values change with the mass.", "Masses are in electron masses, at the polar phonons' energy from each band edge, and α is the Fröhlich coupling. The model leaves out short-range forces, which can trap a carrier whatever its α.", "The remaining notes are on the crystal's structure and ground state.", "The ground state's two gaps alone don't show whether spin–orbit coupling has inverted the bands.", "Without spin–orbit coupling, the gap in r²SCAN+rVV10 of a compound of Pb, Bi or Po can be far wider than the real one, as it is in PbTe and Bi₂Te₃.", "With spin–orbit coupling a gap in r²SCAN+rVV10 is usually too narrow, unless the bands are inverted, so it needn't be nearer the real one than the gap without."], "caution": "Some of these results are doubtful; see the notes after them.", "structure": {"cell": {"a": 4.104, "c": 28.899}, "sites": [["Bi", "3a", 0, 0, 0], ["Bi", "3a", 0, 0, 0.1981], ["Se", "3a", 0, 0, 0.3876], ["Se", "3a", 0, 0, 0.5985], ["S", "3a", 0, 0, 0.8168]], "relaxed_in": "r²SCAN+rVV10", "starting_structure": "a calculated one from the Open Quantum Materials Database"}, "values": {"electron_frohlich_coupling": 0.616, "electron_polaron_binding_meV": 13, "electron_polaron_mass_m_e": 0.22, "hole_frohlich_coupling": 0.977, "hole_polaron_binding_meV": 21, "hole_polaron_mass_m_e": 0.66, "mean_longitudinal_polar_phonon_meV": 21}, "ground_state": {"method": "r²SCAN+rVV10", "program": "dft", "energy_above_hull_meV_per_atom": 23, "magnetic_order": "none"}, "notes_on_the_results": {"notes": ["ε∞ is 14.22 and ε₀ is 57.9, and 1/ε∞ − 1/ε₀, as a mean over directions, is 0.0505. The longitudinal polar modes that screen most lie between 15 and 29 meV.", "Electrons, at Γ: the conductivity mass is 0.19, and α uses ⟨√m⟩² = 0.23. Summed over the polar modes, α is 0.62, and with a mean phonon of 21 meV the length √(ħ/2mω) is 28.0 Å. The polaron is bound by 13.0 meV, and its mass is 0.22. With the band's anisotropy, the coupling is taken to add to the polaron's mass as α = 0.77 would in a round band. By direction and band, the masses run from about 0.13 to 1.3 or more, so one mass stands for them only roughly.", "Holes, at Γ: the conductivity mass is 0.55, and α uses ⟨√m⟩² = 0.58. Summed over the polar modes, α is 0.98, and with a mean phonon of 21 meV the length √(ħ/2mω) is 17.6 Å. The polaron is bound by 21.0 meV, and its mass is 0.66.", "With so narrow a calculated gap, ε∞ and a light band's mass can be far off, and the polarons' values with them.", "Spin–orbit coupling more than halves the gap in r²SCAN+rVV10, so these values, which leave it out, may be far off.", "The remaining notes are on the crystal's structure and ground state.", "The crystal lies 23 meV per atom above another structure of this formula, one built by analogy with a form of Bi₂Te₂S, in space group R-3m."]}, "run_times": {"this_property": ["r²SCAN+rVV10 finite-difference Γ-point phonons with their ground state (5 atoms, 200 k-points): 34 s on 16 vCPUs (AMD EPYC).", "r²SCAN DFPT permittivity and Born charges with their ground state (5 atoms, 200 k-points, 675-point k-mesh for the density and further k-points of its own for the field's response): 57 s on 16 vCPUs (AMD EPYC).", "r²SCAN+rVV10 single point with band energies, 3 runs (5 atoms, 200 k-points): from 11 s (bands at 19 k-points) to 17 s (bands at 56 k-points) on 4 vCPUs (AMD EPYC), summing to 40 s.", "Together these used 27 vCPU-minutes."]}}